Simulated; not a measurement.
{"formula": "MgHfZr", "space_group": "P4/nmm", "property": "plasma frequency and Fermi velocity", "method": {"name": "r²SCAN", "program": "The DFT code and BoltzTraP2 26.3.1", "known_error": "In our tests on 28 metals, its plasma frequencies missed the measured ones by 13% in the median and were mostly too high, most of all in the magnets Fe and FeSn, at 1.7 and 2.6 times the measured."}, "notes": ["BoltzTraP2 interpolated the bands from 390 irreducible k-points. The sums over the Fermi surface are at 300 K, without spin–orbit coupling. The plasma frequency is Drude's, unscreened. All electrons are taken to have one mean free path λ, which isn't calculated. Correlations that make electrons heavier are left out."], "values": {"plasma_frequency_eV": 3.38, "rms_fermi_velocity_1e5_m_per_s": 3.29, "resistivity_times_mean_free_path_1e-16_ohm_m2": 15.6, "lowest_plasma_frequency_eV": 2.28, "highest_plasma_frequency_eV": 3.81, "resistivity_times_mean_free_path_along_best_axis_1e-16_ohm_m2": 12.2, "resistivity_times_mean_free_path_along_worst_axis_1e-16_ohm_m2": 35.4}, "structure": {"origin_choice": 2, "cell": {"a": 3.171, "c": 13.486}, "sites": [["Mg", "2c", 0.25, 0.25, 0.0808], ["Hf", "2c", 0.25, 0.25, 0.4184], ["Zr", "2c", 0.25, 0.25, 0.7472]], "relaxed_in": "r²SCAN", "starting_structure": "a calculated one from the Alexandria database"}, "ground_state": {"method": "r²SCAN", "program": "dft", "energy_above_hull_meV_per_atom": 22, "magnetic_order": "none"}, "notes_on_the_results": {"notes": ["The plasma frequency is 3.81 eV in the ab plane and 2.28 along c, with a root mean square of 3.38. On their own k-mesh, these sums have 0.91 states per eV and atom at the Fermi level.", "The resistivity times λ is 12.2 × 10⁻¹⁶ Ω m² in the ab plane and 35.4 along c, with a harmonic mean of 15.6."]}, "run_times": {"this_property": ["r²SCAN single point with band energies, 2 runs (6 atoms, 288 k-points): 10 s (bands at 77 k-points) and 19 s (bands at 162 k-points) on 4 vCPUs (AMD EPYC).", "r²SCAN single point with band energies, 3 runs (6 atoms, 288 k-points): from 8 s to 19 s (both of those: bands at 320 k-points) on 16 vCPUs (AMD EPYC), summing to 36 s.", "BoltzTraP2, band interpolation and Boltzmann transport, 3 runs (6 atoms, 5 bands): from 4 s (77 irreducible k-points) to 6 s (162 irreducible k-points) on 4 vCPUs (Intel Xeon), summing to 14 s.", "Together these used 12 vCPU-minutes."]}}